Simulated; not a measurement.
{"material": "amorphous SiO₂/largely crystalline HfO₂ with an oxide layer of 75% Lu and 25% Ba", "family": "dipole layers between amorphous silica and largely crystalline hafnia", "design": {"dopant": "Lu", "codopant": "Ba", "share": 25}, "added_cations_1e14_per_cm2": {"Ba": 1.81, "Lu": 5.44}, "method": "Learned potentials made this structure. NEP89 quenched the two films, and PET-MAD relaxed them, and then, with every mass set to 25 u, melted the middle of the stack at 5000 K, held it at 3200 K for 4.5 ps, cooled it to 1400 K in 9 ps and then to 100 K, and relaxed it. r²SCAN at 500 eV (PAW, Γ point, dipole correction) then relaxed it for up to 12 steps, towards 0.12 eV/Å. Atoms tagged 0 stayed where the potentials put them, and those tagged 2 moved as one body. The undoped stacks' and crystalline oxides' values were calculated beforehand in the DFT code, with the same PAW files. A threshold shift is the vacuum step of a blank, which is the same stack with a layer of HfO₂, less this stack's.", "check_against_measurements": "This method missed its check: for six elements, differences between mean shifts were 0.32 V off, where 0.25 was allowed and predicting no change gives 0.44. That supports a large change's direction, and not its size. The other quantities are unchecked. No measured shift was compared for Ba. No measured shift was compared for Lu.", "limits": "There is no silicon channel, gate metal or fixed charge, and the layer was put at the interface by hand. The potentials have no explicit long-range electrostatics. PET-MAD's energies favour large dipoles more than r²SCAN's do, so it probably exaggerates differences between layers. The slab's free faces can set its gap. The melt's height is fixed by an assumed volume for each oxide, which the added thickness mostly repeats.", "note": "This is one small glass. Its step scatters from glass to glass by 0.6 to 1.2 V, depending on the layer, so only the mean of many is a prediction. A state's shares are as the DFT code divides it among the atoms, and another division would give other shares.", "zero_of_the_shifts": "The blank only adds HfO₂ to HfO₂, which should shift nothing, yet its vacuum step lies 0.26 ± 0.05 V from that of the stack with no layer, for an unknown cause. So the zero of these shifts is unsure by about that much, and those from the blank were mostly more negative than the measured ones.", "threshold_shift_of_all_cells_V": {"mean": -0.548, "standard_error": 0.073, "cells": 128, "mean_from_the_stack_with_no_layer": -0.284}, "r2SCAN": {"vacuum_step_hafnia_less_silica_eV": -1.647, "slab_gap_eV": 3.404, "highest_filled_state_shares": {"O": 0.94, "Si": 0.04, "Hf": 0.0, "Ba": 0.01, "Lu": 0.0}, "lowest_empty_state_shares": {"O": 0.41, "Si": 0.0, "Hf": 0.59, "Ba": 0.0, "Lu": 0.0}, "threshold_shift_V": 0.054, "largest_force_left_eV_per_angstrom": 0.09, "dopants": {"Ba": {"effective_coordination_number": 4.03, "oxygen_bond_angstrom": 2.595, "share_of_its_oxygens_on_Si": 0.86, "share_of_its_oxygens_on_Hf": 0.14}, "Lu": {"effective_coordination_number": 5.31, "oxygen_bond_angstrom": 2.185, "share_of_its_oxygens_on_Si": 0.47, "share_of_its_oxygens_on_Hf": 0.67}}, "Si_O_Si_bridges": 40, "oxygens_on_one_Si": 17, "O_O_bonds": 0}, "structure_from_the_learned_potentials": {"cell_angstrom": [10.5, 10.5, 29.0], "elements": "O O O Si O O Si O O Si Si Si O O Si Si O Si O Si O Si Si Si O O Si O Si O O O Si Si O O Si O O Si O O Si O O O O O O O O O O Si O Si Si O O Si O O O O O O O O Si O O O O O O O Hf Hf Hf Hf Hf Hf O Hf O Hf O O O O Hf O Hf O O O Hf O O Hf O O O O O O Hf Hf O O O O Hf Hf O O O O O O O O O O Hf O O O O O Hf Hf Hf Hf O Hf O Hf O O O O O Hf O Ba Lu O Lu O Ba O O O O Lu O O Lu O O Lu Lu", "tags": "1001000010000011101111011111001000101000010000101111001100011000011101012112222121111112122211222211221111112121212121112122212122112222121212211111111111111111111", "positions_angstrom": [[9.874, 0.118, 13.51], [1.394, 6.51, 7.409], [8.62, 4.161, 5.151], [10.175, 7.209, 11.133], [8.257, 10.079, 8.691], [5.277, 7.773, 5.623], [3.845, 8.242, 6.191], [9.301, 0.424, 6.589], [5.072, 8.416, 10.059], [4.896, 7.31, 8.902], [1.675, 0.043, 8.777], [8.517, 4.153, 8.279], [9.757, 8.275, 7.323], [2.667, 0.768, 7.74], [7.668, 0.712, 9.848], [4.708, 4.433, 15.522], [4.456, 3.292, 14.262], [6.628, 7.547, 6.477], [4.466, 5.936, 9.663], [3.409, 1.146, 10.972], [2.9, 2.005, 12.27], [4.155, 8.396, 16.764], [4.367, 3.67, 6.194], [5.524, 9.384, 11.272], [0.123, 7.102, 9.579], [8.409, 4.605, 12.384], [7.849, 5.472, 11.129], [6.823, 10.205, 10.828], [2.022, 5.938, 6.026], [6.277, 7.185, 8.044], [6.603, 1.998, 9.417], [3.202, 4.806, 6.06], [3.911, 0.792, 6.729], [8.727, 9.536, 7.24], [4.039, 2.176, 9.894], [3.847, 7.892, 7.795], [10.332, 9.108, 13.333], [3.892, 2.138, 5.771], [4.679, 3.568, 7.783], [0.535, 7.675, 8.129], [0.061, 2.708, 6.32], [6.241, 5.503, 11.542], [7.195, 4.681, 5.822], [7.486, 8.92, 6.409], [1.434, 8.998, 8.373], [0.747, 5.16, 5.309], [1.252, 6.978, 18.088], [3.81, 9.864, 5.948], [9.149, 8.133, 13.972], [1.332, 1.151, 18.126], [5.78, 8.719, 12.711], [1.178, 8.725, 14.194], [7.202, 4.192, 7.359], [10.064, 4.243, 5.971], [8.51, 6.947, 11.138], [4.574, 5.685, 11.287], [5.148, 2.332, 8.712], [7.341, 6.294, 5.76], [0.371, 0.977, 8.576], [3.294, 3.414, 13.044], [2.15, 0.353, 10.302], [2.702, 7.331, 5.437], [9.688, 4.899, 7.422], [8.979, 2.593, 8.396], [5.714, 4.137, 5.344], [0.244, 6.102, 12.133], [4.036, 4.241, 11.843], [8.185, 4.775, 9.714], [9.943, 1.676, 7.444], [3.855, 6.8, 12.127], [5.21, 1.019, 7.725], [8.772, 1.346, 10.768], [10.008, 0.87, 23.849], [8.199, 4.906, 15.033], [6.584, 1.852, 19.945], [1.259, 3.263, 21.833], [3.011, 4.68, 22.314], [1.259, 2.018, 23.421], [8.264, 7.262, 23.424], [10.046, 5.694, 18.549], [6.511, 4.681, 22.313], [8.27, 3.056, 19.709], [2.928, 4.413, 20.161], [8.261, 8.19, 19.672], [3.342, 4.662, 16.361], [4.791, 3.019, 19.743], [6.48, 7.129, 19.777], [8.27, 8.512, 21.841], [3.127, 1.847, 19.958], [1.26, 5.791, 22.034], [10.012, 9.926, 22.327], [1.262, 8.512, 21.841], [1.288, 8.211, 19.76], [8.438, 4.266, 18.023], [10.015, 8.559, 23.803], [3.01, 8.56, 23.797], [8.26, 2.015, 23.419], [3.008, 3.313, 23.789], [6.636, 4.39, 20.134], [8.254, 3.16, 16.118], [10.009, 3.311, 23.794], [4.759, 0.542, 22.03], [9.825, 1.803, 19.718], [4.552, 7.11, 17.828], [4.937, 9.53, 18.185], [10.077, 7.093, 20.049], [4.807, 8.195, 19.758], [1.214, 8.072, 16.068], [4.762, 5.795, 22.026], [9.934, 4.43, 20.147], [6.508, 3.312, 23.785], [3.051, 7.077, 19.925], [3.008, 9.929, 22.323], [3.166, 0.434, 18.492], [3.015, 6.118, 23.842], [6.455, 9.659, 20.225], [8.262, 0.538, 22.035], [7.482, 2.33, 14.477], [10.19, 9.638, 19.946], [8.079, 1.594, 17.685], [3.01, 0.872, 23.845], [10.481, 8.697, 11.733], [1.258, 0.54, 22.036], [4.757, 3.268, 21.83], [6.51, 9.929, 22.322], [5.237, 8.864, 15.657], [6.512, 6.118, 23.841], [0.054, 9.376, 17.041], [8.266, 3.263, 21.832], [8.263, 5.791, 22.03], [6.509, 0.413, 18.566], [3.007, 5.552, 18.463], [4.758, 2.018, 23.415], [4.763, 7.264, 23.42], [10.011, 6.116, 23.846], [10.012, 4.678, 22.318], [5.237, 5.673, 14.568], [1.262, 7.263, 23.425], [6.06, 4.019, 16.318], [6.513, 8.56, 23.794], [2.925, 9.639, 20.074], [4.761, 8.517, 21.838], [6.508, 0.872, 23.843], [9.89, 0.32, 18.232], [4.727, 4.539, 18.487], [7.367, 10.19, 14.151], [1.289, 4.229, 15.76], [2.751, 9.268, 17.197], [6.766, 4.159, 13.675], [0.406, 6.169, 15.645], [10.334, 2.23, 12.27], [8.111, 9.638, 18.285], [4.824, 1.586, 18.093], [10.156, 2.936, 15.883], [4.386, 0.024, 11.539], [4.463, 7.559, 13.965], [8.435, 6.841, 18.13], [1.233, 4.421, 18.055], [9.587, 6.106, 13.912], [1.95, 3.894, 13.757], [3.156, 7.451, 15.72], [1.233, 2.874, 19.687], [6.585, 5.566, 18.212]]}, "structure_after_r2SCAN": {"cell_angstrom": [10.5, 10.5, 29.0], "elements": "O O O Si O O Si O O Si Si Si O O Si Si O Si O Si O Si Si Si O O Si O Si O O O Si Si O O Si O O Si O O Si O O O O O O O O O O Si O Si Si O O Si O O O O O O O O Si O O O O O O O Hf Hf Hf Hf Hf Hf O Hf O Hf O O O O Hf O Hf O O O Hf O O Hf O O O O O O Hf Hf O O O O Hf Hf O O O O O O O O O O Hf O O O O O Hf Hf Hf Hf O Hf O Hf O O O O O Hf O Ba Lu O Lu O Ba O O O O Lu O O Lu O O Lu Lu", "tags": "1001000010000011101111011111001000101000010000101111001100011000011101012112222121111112122211222211221111112121212121112122212122112222121212211111111111111111111", "positions_angstrom": [[9.806, 0.164, 13.586], [1.394, 6.51, 7.409], [8.62, 4.161, 5.151], [10.176, 7.319, 11.131], [8.257, 10.079, 8.691], [5.277, 7.773, 5.623], [3.845, 8.242, 6.191], [9.301, 0.424, 6.589], [5.026, 8.439, 10.02], [4.896, 7.31, 8.902], [1.675, 0.043, 8.777], [8.517, 4.153, 8.279], [9.757, 8.275, 7.323], [2.667, 0.768, 7.74], [7.686, 0.74, 9.828], [4.819, 4.271, 15.392], [4.515, 3.151, 14.144], [6.628, 7.547, 6.477], [4.495, 5.899, 9.599], [3.41, 1.092, 10.956], [2.885, 1.97, 12.23], [4.371, 8.382, 16.551], [4.367, 3.67, 6.194], [5.534, 9.383, 11.209], [0.153, 7.134, 9.598], [8.489, 4.712, 12.308], [7.897, 5.574, 11.065], [6.805, 10.244, 10.79], [2.022, 5.938, 6.026], [6.277, 7.185, 8.044], [6.612, 2.033, 9.411], [3.202, 4.806, 6.06], [3.911, 0.792, 6.729], [8.727, 9.536, 7.24], [4.04, 2.121, 9.883], [3.847, 7.892, 7.795], [10.23, 9.156, 13.346], [3.892, 2.138, 5.771], [4.679, 3.568, 7.783], [0.535, 7.675, 8.129], [0.061, 2.708, 6.32], [6.287, 5.55, 11.476], [7.195, 4.681, 5.822], [7.486, 8.92, 6.409], [1.434, 8.998, 8.373], [0.747, 5.16, 5.309], [1.516, 6.835, 17.881], [3.81, 9.864, 5.948], [9.021, 8.172, 13.903], [1.483, 1.158, 17.864], [5.853, 8.61, 12.566], [1.029, 8.754, 14.268], [7.202, 4.192, 7.359], [10.064, 4.243, 5.971], [8.515, 7.058, 11.068], [4.622, 5.619, 11.202], [5.148, 2.332, 8.712], [7.341, 6.294, 5.76], [0.371, 0.977, 8.576], [3.37, 3.37, 12.932], [2.165, 0.291, 10.299], [2.702, 7.331, 5.437], [9.688, 4.899, 7.422], [8.979, 2.593, 8.396], [5.714, 4.137, 5.344], [0.252, 6.247, 12.163], [4.202, 4.137, 11.752], [8.21, 4.823, 9.687], [9.943, 1.676, 7.444], [3.83, 6.681, 12.046], [5.21, 1.019, 7.725], [8.776, 1.356, 10.777], [10.183, 0.86, 23.582], [8.182, 4.919, 14.936], [6.774, 1.838, 19.681], [1.434, 3.254, 21.566], [3.187, 4.671, 22.047], [1.434, 2.008, 23.153], [8.44, 7.253, 23.157], [10.219, 5.681, 18.259], [6.686, 4.672, 22.046], [8.442, 3.073, 19.458], [3.092, 4.389, 19.923], [8.433, 8.173, 19.413], [3.468, 4.56, 16.216], [4.99, 2.986, 19.485], [6.65, 7.117, 19.51], [8.445, 8.502, 21.574], [3.319, 1.838, 19.679], [1.436, 5.781, 21.766], [10.187, 9.917, 22.06], [1.438, 8.503, 21.573], [1.403, 8.262, 19.414], [8.624, 4.249, 17.75], [10.19, 8.549, 23.536], [3.185, 8.551, 23.53], [8.435, 2.006, 23.152], [3.184, 3.303, 23.522], [6.846, 4.382, 19.868], [8.391, 3.124, 15.884], [10.184, 3.302, 23.527], [4.935, 0.533, 21.763], [9.998, 1.786, 19.527], [4.734, 7.076, 17.577], [5.141, 9.485, 17.9], [10.25, 7.099, 19.74], [4.967, 8.171, 19.505], [1.43, 8.003, 16.027], [4.937, 5.785, 21.758], [10.094, 4.43, 19.878], [6.683, 3.302, 23.517], [3.224, 7.096, 19.668], [3.184, 9.919, 22.056], [3.339, 0.436, 18.211], [3.19, 6.108, 23.575], [6.648, 9.651, 19.946], [8.438, 0.529, 21.767], [7.626, 2.335, 14.223], [10.245, 9.673, 19.878], [8.292, 1.58, 17.451], [3.185, 0.863, 23.578], [10.447, 8.813, 11.74], [1.433, 0.531, 21.768], [4.933, 3.259, 21.563], [6.685, 9.92, 22.055], [5.428, 8.776, 15.407], [6.687, 6.109, 23.574], [0.552, 9.103, 17.557], [8.441, 3.253, 21.565], [8.438, 5.782, 21.763], [6.707, 0.392, 18.309], [3.179, 5.517, 18.264], [4.934, 2.009, 23.147], [4.938, 7.255, 23.153], [10.186, 6.107, 23.579], [10.187, 4.668, 22.051], [5.331, 5.524, 14.447], [1.437, 7.254, 23.158], [6.165, 3.824, 16.154], [6.688, 8.551, 23.527], [3.103, 9.65, 19.78], [4.936, 8.507, 21.571], [6.683, 0.862, 23.576], [10.078, 0.317, 18.158], [4.927, 4.534, 18.287], [7.276, 10.245, 13.95], [1.396, 4.24, 15.585], [2.99, 9.296, 16.89], [6.816, 4.122, 13.486], [0.432, 6.152, 15.629], [10.27, 2.301, 12.37], [8.332, 9.621, 17.996], [5.02, 1.549, 17.832], [10.272, 2.955, 15.46], [4.394, -0.006, 11.576], [4.611, 7.414, 13.812], [8.6, 6.836, 17.857], [1.376, 4.34, 17.82], [9.57, 6.168, 13.907], [2.066, 3.991, 13.59], [3.286, 7.392, 15.535], [1.418, 2.858, 19.437], [6.768, 5.564, 17.931]]}, "run_times": ["melt and quench of 2 cells with the learned potential PET-MAD, 64 runs (163 atoms): 1,997 to 6,034 s each on 4 vCPUs (AMD EPYC, Intel Xeon).", "r²SCAN relaxation, 128 runs (163 atoms): 150 to 2,032 s each on 16 vCPUs (AMD EPYC, Intel Xeon).", "HSE06 single point, 4 runs (163 atoms): 460 to 1,134 s each on 16 vCPUs (AMD EPYC, Intel Xeon)."]}